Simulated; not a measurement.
{"formula": "Pd8Cu2Au3", "space_group": "P2/m", "property": "Mössbauer parameters", "of": {"nucleus": "197Au"}, "method": {"name": "r²SCAN", "program": "dft", "known_error": "Those of linear gold(I) were 11 to 38% too small, and those of square-planar gold(III) up to 1.9 mm/s off, most of all where the measured one is near zero."}, "notes": ["Spin–orbit coupling is left out, which can move the gradients at and beside Au. In our tests it moved some heavy elements' by next to nothing, and Bi's in Bi₂Se₃ by over half."], "values": {"sites": {"Au1": {"isomer_shift_mm_per_s": null, "quadrupole_splitting_mm_per_s": 0.26, "Vzz_1e21_V_per_m2": 2.23, "asymmetry": 0.72, "Vzz_axis": "at 73° to its shortest bond (to Au)"}, "Au2": {"isomer_shift_mm_per_s": null, "quadrupole_splitting_mm_per_s": 0.17, "Vzz_1e21_V_per_m2": 1.63, "asymmetry": 0.24, "Vzz_axis": "at 23° to its shortest bond (to Pd)"}}}, "structure": {"cell": {"a": 6.244, "b": 4.01, "c": 8.225, "beta": 102.93}, "sites": [["Pd", "2m", 0.106, 0, 0.6723], ["Pd", "2m", 0.4481, 0, 0.1571], ["Pd", "2n", 0.1644, 0.5, 0.2461], ["Pd", "2n", 0.3864, 0.5, 0.6189], ["Cu", "2m", 0.3114, 0, 0.4267], ["Au", "1a", 0, 0, 0], ["Au", "2n", 0.2734, 0.5, 0.9216]], "relaxed_in": "r²SCAN", "starting_structure": "a calculated one from the Alexandria database"}, "ground_state": {"method": "r²SCAN", "program": "dft", "energy_above_hull_meV_per_atom": 92, "magnetic_order": "none"}, "notes_on_the_results": {"notes": ["The parameters are for atoms at rest. Velocities are for the γ ray of 77.3 keV. The splitting has the sign of eQVzz, for the ground level's tabulated quadrupole moment Q of +547 mb (Stone, IAEA, INDC(NDS)-0833, 2021). A site's number counts its element's sites in the structure's order.", "At Au1 the isomer shift comes out as +0.27 mm/s.", "At Au2 the isomer shift comes out as +0.67 mm/s.", "By Löwdin's projections in the DFT code, Au1's d orbitals hold 9.74 electrons, and dxy + dx²−y² − (dxz + dyz)/2 − dz² is −0.01, with z along the axis of Vzz; Au2's d orbitals hold 9.72 electrons, and dxy + dx²−y² − (dxz + dyz)/2 − dz² is +0.01, with z along the axis of Vzz. These counts move charge from anions to cations, so they compare only between sites with like neighbours, and to about 0.03 electron. A positive imbalance makes Vzz more positive, but uneven p orbitals, which aren't counted, often outweigh it.", "The isomer shift is against a source in Pt, from the density at the nucleus by a straight line that is fitted to the measured shifts of 12 sites. It misses those by nearly a fifth of their range, so the shift isn't given as a value."]}, "run_times": {"this_property": ["r²SCAN single point with electric field gradients (13 atoms, 880 k-points): 37 s on 16 vCPUs (Intel Xeon).", "r²SCAN single point with electric field gradients on a coarser k-mesh as a check (13 atoms, 432 k-points): 1.9 min on 4 vCPUs (Intel Xeon).", "r²SCAN single point (13 atoms, 432 k-points): 56 s on 16 vCPUs (Intel Xeon).", "Together these used 32 vCPU-minutes."]}}